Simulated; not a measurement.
{"formula": "Ga4SnO8", "space_group": "C2/m", "property": "effective masses", "method": {"name": "r²SCAN without spin–orbit coupling or phonons, as the bare bands' conductivity masses, averaged over each edge's carriers at 300 K", "program": "The DFT code and BoltzTraP2 26.3.1"}, "notes": ["A carrier's mass is the harmonic mean over directions.", "The distance to the next band is the least at one k-point, among the states within 0.1 eV of the edge.", "Coordinates of k are in the reciprocal axes of the conventional cell.", "The remaining notes are on the crystal's structure and ground state.", "The gap in r²SCAN is typically 20 to 30% too narrow, by our tests."], "caution": "Some of these results are doubtful; see the notes after them.", "values": {"electron_mass_mₑ": 0.28, "electron_masses_by_direction_mₑ": {"along b": 0.27, "at 8° from c": 0.28, "at 8° from the normal to the bc plane": 0.31}, "electron_density_of_states_mass_mₑ": 0.28, "effective_density_of_conduction_states_at_300_K_per_cm3": 3.7e+18, "conduction_bottom_at": "Γ", "distance_to_the_next_conduction_band_eV": 2.87, "hole_mass_mₑ": 4.6, "hole_masses_by_direction_mₑ": {"at 14° from the normal to the ab plane": 2.5, "along b": 5.3, "at 14° from a": 14}, "hole_density_of_states_mass_mₑ": 7.2, "effective_density_of_valence_states_at_300_K_per_cm3": 4.9e+20, "valence_top_at": "near k = (0.45, 0, −0.2)", "distance_to_the_next_valence_band_eV": 0.15}, "structure": {"cell": {"a": 12.133, "b": 3.093, "c": 9.591, "beta": 123.43}, "sites": [["Ga", "4i", 0.2395, 0, 0.6335], ["Ga", "4i", 0.4649, 0, 0.2932], ["Sn", "2a", 0, 0, 0], ["O", "4i", 0.1037, 0, 0.6827], ["O", "4i", 0.172, 0, 0.2278], ["O", "4i", 0.3543, 0, 0.54], ["O", "4i", 0.4372, 0, 0.0835]], "relaxed_in": "r²SCAN", "starting_structure": "a calculated one from the Open Quantum Materials Database"}, "ground_state": {"method": "r²SCAN", "program": "dft", "energy_above_hull_meV_per_atom": 10, "magnetic_order": "none"}, "notes_on_the_results": {"on_the_method": {"known_error": "We have no test on bands as narrow as its holes', whose masses depend strongly on the functional, and whose real carriers often hop as small polarons, while in our tests the electrons' masses of 12 semiconductors were 8% off HSE06's."}}, "run_times": {"this_property": ["r²SCAN single point with band energies, 5 runs (13 atoms, 81 k-points): from 5 s (bands at 111 k-points) to 14 s (bands at 320 k-points) on 16 vCPUs, summing to 47 s.", "r²SCAN single point with band energies (13 atoms, 81 k-points, bands at 1 k-point): 6 s on 4 vCPUs (AMD EPYC).", "BoltzTraP2, band interpolation and Boltzmann transport (13 atoms, 4 bands, 556 irreducible k-points): 9 s on 4 vCPUs (Intel Xeon).", "Together these used 14 vCPU-minutes."]}}